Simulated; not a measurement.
{"formula": "Co2TaTe6", "space_group": "C2/m", "property": "electric field gradients and quadrupole couplings", "method": {"name": "r²SCAN+rVV10", "program": "dft", "known_error": "In our tests on 74 crystals, 83 quadrupole couplings of various elements lay typically 10% from the measured ones, and within 25% four times in five, though small ones can be far off."}, "notes": ["The gradients are for atoms at rest. Vzz is the tensor's principal value of largest size. A coupling is the size of eQVzz/h, for the isotope's tabulated quadrupole moment Q (Stone, IAEA, INDC(NDS)-0833, 2021). A site's number counts its element's sites in the structure's order.", "Spin–orbit coupling is left out, which can move the gradients at and beside Ta and Te. In our tests it moved some heavy elements' by next to nothing, and Bi's in Bi₂Se₃ by over half."], "caution": "Some of these results are doubtful; see the notes after them.", "values": {"sites": {"Co": {"Vzz_1e21_V_per_m2": 1.9, "asymmetry": 0.33, "Vzz_axis": "at 59° to its shortest bond (to Te)", "isotope": "59Co", "quadrupole_coupling_size_MHz": 19.3, "highest_NQR_line_MHz": 4.09}, "Ta": {"Vzz_1e21_V_per_m2": -21.0, "asymmetry": 0.01, "isotope": "181Ta", "quadrupole_coupling_size_MHz": 1606, "highest_NQR_line_MHz": 344}, "Te1": {"Vzz_1e21_V_per_m2": -20.2, "asymmetry": 0.32}, "Te2": {"Vzz_1e21_V_per_m2": -17.6, "asymmetry": 0.33}, "Te3": {"Vzz_1e21_V_per_m2": -19.0, "asymmetry": 0.57}}}, "structure": {"cell": {"a": 13.595, "b": 3.676, "c": 10.504, "beta": 120.15}, "sites": [["Co", "4i", 0.3445, 0, 0.6831], ["Ta", "2a", 0, 0, 0], ["Te", "4i", 0.0083, 0, 0.2676], ["Te", "4i", 0.3055, 0, 0.4183], ["Te", "4i", 0.3249, 0, 0.9128]], "relaxed_in": "r²SCAN+rVV10", "starting_structure": "a calculated one from the Open Quantum Materials Database"}, "ground_state": {"method": "r²SCAN+rVV10", "program": "dft", "energy_above_hull_meV_per_atom": 44, "magnetic_order": "none"}, "notes_on_the_results": {"notes": ["By Löwdin's projections, Co's d orbitals hold 7.98 electrons, and dxy + dx²−y² − (dxz + dyz)/2 − dz² is +0.02, with z along the axis of Vzz. These counts move charge from anions to cations, so they compare only between sites with like neighbours, and to about 0.03 electron. A positive imbalance makes Vzz more positive, but uneven p orbitals, which aren't counted, often outweigh it.", "At Ta, Te1, Te2 and Te3, a coarser mesh of k-points may change the gradient by up to a quarter, or by 0.04 × 10²¹ V/m² where it is small."]}, "run_times": {"this_property": ["r²SCAN+rVV10 single point with electric field gradients, 2 runs (9 atoms): 31 s (864 k-points) and 43 s (1,800 k-points) on 16 vCPUs (AMD EPYC).", "r²SCAN+rVV10 single point (9 atoms, 432 k-points): 22 s on 16 vCPUs (AMD EPYC).", "Together these used 26 vCPU-minutes."]}}